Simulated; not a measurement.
{"formula": "CaNiGeSi2", "space_group": "I4mm", "property": "relaxed structure and formation energy", "method": {"name": "r²SCAN", "program": "dft", "known_error": "On alloys and other crystals with few anions or none in our tests, it missed measured formation enthalpies by 0.05 eV per atom and volumes by 1.5% on average. Its competing phases and elements may have used any of our builds. Put on one zero, their energies agreed within 0.13 meV per atom in nine of ten, but about one magnetic run in fifty ended in another state."}, "notes": ["A learned potential took the relaxation's first steps, and DFT finished it. No distortion of lower symmetry was looked for, except any that an order of spins or orbitals brings, so the crystal may be unstable against one.", "The hull is built from a list of measured and predicted phases of these elements, in the same method. Most of those were relaxed by a learned potential and then loosely by DFT, which in a few left the potential's cell as it was.", "In our tests the cohesive energies of 22 transition metals missed by 0.4 eV per atom on average, and a compound carries its elements' errors in proportion.", "The states at the Fermi level are averaged over about 0.1 eV.", "Our list of phases has no other structure of this formula, so none was compared."], "values": {"formation_energy_eV_per_atom": -0.466, "energy_above_hull_meV_per_atom": 66, "cohesive_energy_eV_per_atom": 4.46, "band_gap_eV": 0.0, "states_at_fermi_level_per_eV_per_atom": 0.27, "unenhanced_sommerfeld_coefficient_mJ_per_K2_per_mol_of_atoms": 0.64, "density_g_per_cm3": 4.56, "volume_Å3_per_atom": 16.58, "magnetic_order": "none", "dimensions_of_bonding": 3, "is_polar": true, "nearest_neighbours_Å": {"Ni–Si": 2.27, "Ni–Ge": 2.34, "Ca–Ge": 3.02}, "neighbours": {"Ca": "4 Ge at 3.02 Å, 8 Si (4 at 3.19 and 4 at 3.22 Å) and 4 Ni at 3.27 Å", "Ni": "4 Si at 2.27 Å, 1 Ge at 2.34 Å and 4 Ca at 3.27 Å", "Ge": "1 Ni at 2.34 Å, 4 Si at 2.60 Å and 4 Ca at 3.02 Å", "Si": "2 Ni at 2.27 Å (129° apart), 2 Ge at 2.60 Å, 4 Si at 2.90 Å and 4 Ca (2 at 3.19 and 2 at 3.22 Å) [distorted cuboctahedron]"}, "lowest_mixture_of_other_formulas": [{"formula": "Ca2Ni3Si6", "space_group": "Cmmm", "share_of_atoms": 0.55, "formation_energy_eV_per_atom": -0.566, "structure_is_from": "our own calculations"}, {"formula": "CaGe2", "space_group": "R-3m", "share_of_atoms": 0.3, "formation_energy_eV_per_atom": -0.56, "structure_is_from": "the Materials Project"}, {"formula": "NiSi2", "space_group": "Fm-3m", "share_of_atoms": 0.15, "formation_energy_eV_per_atom": -0.351, "structure_is_from": "the Materials Project"}], "energy_above_that_mixture_meV_per_atom": 66}, "structure": {"cell": {"a": 4.105, "c": 9.839}, "sites": [["Ca", "2a", 0, 0, 0], ["Ni", "2a", 0, 0, 0.3481], ["Ge", "2a", 0, 0, 0.586], ["Si", "4b", 0, 0.5, 0.2484]], "relaxed_in": "r²SCAN", "before_relaxation": {"source": "a calculated one from the Open Quantum Materials Database", "space_group": "I4mm", "cell": {"a": 4.139, "c": 9.883}, "sites": [["Ca", "2a", 0, 0, 0], ["Ni", "2a", 0, 0, 0.3507], ["Ge", "2a", 0, 0, 0.589], ["Si", "4b", 0, 0.5, 0.2501]]}}, "notes_on_the_results": {"notes": ["The formation energy is relative to fcc Ca, ferromagnetic fcc Ni, diamond Ge and diamond Si.", "No lower state came from starting with parallel spins.", "Its electrons could fill whole bands, but these overlap the next by at least 1.74 eV."]}, "run_times": {"relaxation_and_ground_state": ["The learned potential PET-OMat, first guess at the structure, which DFT may not use (5 atoms): 8 s on 4 vCPUs (Intel Xeon).", "r²SCAN single point, 5 runs (5 atoms): from 7 s (400 k-points, light settings) to 12 s (1,125 k-points) on 4 vCPUs (AMD EPYC), summing to 46 s.", "r²SCAN relaxation, 2 runs (5 atoms): 16 s (512 k-points, 5 steps) and 17 s (1,125 k-points, 4 steps) on 4 vCPUs (AMD EPYC).", "r²SCAN single point with band energies (5 atoms, 512 k-points, bands at 284 k-points): 20 s on 4 vCPUs (AMD EPYC).", "Together these used 7.1 vCPU-minutes."]}}